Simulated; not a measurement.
{"series": "Guests making the same hops into vacancies of amorphous Ti₄₇N₃₃O₂₀, in which only the guest changes", "guest": "P", "host": "amorphous Ti₄₇N₃₃O₂₀", "what": "One P atom on a site of Ti, hopping into a vacancy of that site's element beside it. A real glass needn't diffuse by vacancies, which can close up, above all when it's warm.", "method": "Plane-wave PAW DFT in our DFT code, in neutral cells at the host's own lattice, with a Gaussian smearing of 0.1 eV and no vibrational terms. r²SCAN relaxed the atoms to about 0.025 eV/Å, and ran climbing-image elastic bands to 0.06, at the one k-point (¼, ¼, ¼) and without the program's default test that a top has only one unstable direction. Its energies are single points with a search for lower electronic states, on a shifted 2×2×2 mesh, with a smooth cutoff centred on 540 eV, and are extrapolated to no smearing. PBEsol and RPBE have the same structures, scaled to the host's volume in that functional, with no relaxation or search of their own, so a very low barrier can come out negative. They start from r²SCAN's state, or for a foreign guest from V to Ni afresh, with a moment on it.", "search": "The learned potential PET-MAD-S 1.6 tried 24 random vacancies, each with up to three of its nearest like atoms. 20 stayed open at both ends of a hop with a barrier, and each took its easiest such hop. r²SCAN ran 12 of them for the host's own atom, and these are among those that it confirmed. So they aren't a fair sample of all its sites, and probably favour that atom over a guest. A guest starts from that atom's band. The potential also relaxed three bowed paths for it, and r²SCAN ran the lowest that went another way, if that was about as low. Other neighbours' hops, and the vacancy's way back round the guest, weren't tried.", "definitions": "The substitution energy is that of exchanging a host atom for the guest, with both elements as reservoirs. It and the binding count from any lower state to which the host relaxed once its atom was put back (host_settled_by_eV). A vacancy's formation energy is against its own element too. The binding is positive where the guest makes the vacancy cheaper to form. The barrier is the path's top over its start. The activation over the host's own atom is the guest's barrier, less that atom's on the same hop and less the binding. An element's reference is its crystal, relaxed in each functional: black P, which swells by over 30% in RPBE; hexagonal close-packed Ti. A rate is (kT/h) exp(−barrier/kT), with that prefactor assumed, for a guest that is already at the start. It ignores the hop back, and so is no rate of diffusion. Neighbours lie within 0.45 Å of the sum of the two covalent radii. Charges and volumes are Bader's, and are null where the program warned of unstable basins at or beside the guest, and for Be, whose charges proved erratic. Moments are Hirshfeld's, and in a host that is otherwise no magnet a small one on the cell alone may be an artefact. atoms_near lists those within 3.6 Å of the guest, by their x, y and z from it in Å. band is at the one k-point, and gives each image's distance of the guest from its start in Å, and its energy in eV. Of the other bands, an unfinished one was usually stopped as too high, so its top is no saddle, and one to no well ends under 0.05 eV below its top. band's_warnings are the program's own codes. estimated_change_at_a_relaxed_volume_eV comes from the pressures and the bulk modulus, and isn't included in any value.", "lab_check": "This sort of host hasn't been checked. In metallic glasses, changes between guests in the main method's mean activation over the host's own atom missed those in measured activation energies of diffusion by 105% of their size.", "known_errors": "Sites differ, and one guest's barriers in one host scatter by a median 60% of their mean. A missed path leaves a barrier too high. Twice as many bowed paths from another seed moved 48 barriers by a mean of 0.000 eV (0.0% of their mean size). Going from the one k-point to the mesh moved 1309 barriers of voids and vacancies by a mean of 0.05 eV (5% of their mean size), and a 3×3×3 mesh then moved 16 voids' barriers by a mean of 0.02 eV (1% of their mean size). VASP's r²SCAN, on the same structures, differed from 23 barriers by a mean of 0.005 eV (0.5% of their mean size). The test of a top's order left 13 voids' barriers unchanged, 12 of them in metallic glasses. Three more, in trial cells of nitrides, gave no comparison, as the repeat found a lower start. No larger cell was tried.", "the_host": {"cells": "3 periodic cells with no surface, chosen from four or five for a low energy and no strong Bragg peak, though so small a cell can be partly ordered or demixed. Learned potentials quenched them from the melt (NEP89, under 1 GPa, at about 400 K/ps; PET-MAD-S 1.6 at about 700 K/ps), with springs to keep hot anions from pairing. The learned PET-MAD-S 1.6 annealed each briefly and kept whichever of 400 or more local disturbances, swaps of unlike atoms among them, lowered it, and r²SCAN relaxed it to about zero stress. Such a glass can still settle further, and a deposited film can be more porous, less pure or crystalline.", "atoms_in_a_cell": {"N": 40, "O": 24, "Ti": 56}, "in_r²SCAN_without_spin": {"density_g_cm3": 4.66, "one_cell's_rough_bulk_modulus_GPa": 180, "states_at_the_Fermi_level_per_eV_and_atom": 0.39, "mean_Bader_charges_e": {"N": -1.72, "O": -1.32, "Ti": 1.79}}}, "over_the_hops": {"on_Ti_sites": {"substitution_energy_eV": {"count": 4, "mean": {"r²SCAN": 3.58, "PBEsol": 3.61, "RPBE": 3.25}, "r²SCAN's_range": [2.92, 3.81], "r²SCAN's_standard_error": 0.22, "methods'_agreement_beyond_0.05_eV": {"on_each_member's_sign": {"agree": 4, "disagree": 0}, "on_each_pair's_order": {"agree": 3, "disagree": 0, "too_close_to_tell": 3}}}, "binding_to_the_vacancy_eV": {"count": 1, "mean": {"r²SCAN": -0.21, "RPBE": -0.19}, "methods'_agreement_beyond_0.05_eV": {"on_each_member's_sign": {"agree": 1, "disagree": 0}}}, "barrier_eV": {"count": 4, "mean": {"r²SCAN": 0.96, "PBEsol": 1.05, "RPBE": 0.86}, "r²SCAN's_range": [0.4, 1.56], "r²SCAN's_standard_error": 0.26, "methods'_agreement_beyond_0.05_eV": {"on_each_member's_sign": {"agree": 4, "disagree": 0}, "on_each_pair's_order": {"agree": 6, "disagree": 0}}}, "activation_over_the_host's_own_atom_eV": {"count": 1, "mean": {"r²SCAN": 0.62, "PBEsol": 0.62, "RPBE": 0.58}, "methods'_agreement_beyond_0.05_eV": {"on_each_member's_sign": {"agree": 1, "disagree": 0}}}}}, "hops": [{"hop": 1, "cell": 1, "between_sites_of": "Ti", "barrier_eV": {"r²SCAN": 1.56, "PBEsol": 1.7, "RPBE": 1.54}, "end_over_start_eV": {"r²SCAN": 0.52, "PBEsol": 0.71, "RPBE": 0.57}, "substitution_energy_eV": {"r²SCAN": 3.78, "PBEsol": 3.53, "RPBE": 3.32}, "binding_to_the_vacancy_eV": {"r²SCAN": -0.21, "RPBE": -0.19}, "activation_over_the_host's_own_atom_eV": {"r²SCAN": 0.62, "PBEsol": 0.62, "RPBE": 0.58}, "barrier_of_the_host's_own_atom_eV": {"r²SCAN": 1.15, "PBEsol": 1.36, "RPBE": 1.15}, "vacancy's_formation_energy_with_no_guest_eV": {"r²SCAN": 2.46, "PBEsol": 2.42, "RPBE": 1.74}, "log10_of_the_hop's_rate_per_s": {"100 °C": {"r²SCAN": -8.2, "PBEsol": -10.1, "RPBE": -7.9, "spread": 2.2}, "400 °C": {"r²SCAN": 1.5, "PBEsol": 0.4, "RPBE": 1.6, "spread": 1.2}}, "in_r²SCAN": {"with_no_vacancy": {"distance_from_the_site_Å": 0.7, "neighbours": {"N": {"count": 2, "shortest_Å": 1.71, "mean_Å": 1.72}, "Ti": {"count": 4, "shortest_Å": 2.5, "mean_Å": 2.63}}, "charge_e": 1.02, "volume_Å³": 13.7, "moment_μB": 0.0, "cell's_moment_μB": 0.7}, "at_the_start": {"neighbours": {"N": {"count": 2, "shortest_Å": 1.71, "mean_Å": 1.72}, "Ti": {"count": 4, "shortest_Å": 2.4, "mean_Å": 2.56}}, "charge_e": 0.99, "volume_Å³": 13.6, "moment_μB": 0.0, "cell's_moment_μB": 0.6, "atoms_near": "N 0.14 -1.70 -0.12; N -1.09 0.24 1.31; Ti 0.29 1.48 -1.87; N 1.62 -0.40 -1.86; Ti -2.33 0.65 -0.72; Ti -1.77 -1.82 0.62; Ti -0.28 -1.40 -2.29; O 2.33 -1.09 1.05; O 1.11 2.70 -0.50; Ti 2.32 -1.98 -0.88; Ti 1.13 -2.46 1.68; N -1.60 2.46 -1.36; Ti -0.79 -0.88 3.03; Ti -2.93 0.66 1.99"}, "at_the_top": {"neighbours": {"N": {"count": 1, "shortest_Å": 1.62, "mean_Å": 1.62}, "O": {"count": 1, "shortest_Å": 1.6, "mean_Å": 1.6}, "Ti": {"count": 2, "shortest_Å": 2.7, "mean_Å": 2.89}}, "charge_e": 2.06, "volume_Å³": 12.5, "moment_μB": 0.0, "cell's_moment_μB": 0.8, "atoms_near": "O -0.98 1.26 -0.12; N -0.36 -0.90 -1.30; O 0.34 -2.03 1.36; O 1.57 1.50 1.35; Ti -2.00 0.59 -1.72; O 2.88 -0.33 -0.68; Ti 0.22 -3.01 -0.54; N -1.77 -2.81 0.07; Ti 0.30 2.49 2.27; N -0.16 0.70 3.34; O 2.86 -0.87 1.77; Ti 3.30 0.86 0.82; Ti -0.07 -1.07 -3.35; N -2.99 -0.49 1.84; O 1.22 2.73 -1.97"}, "moving_most_across_the_top": "the guest", "at_the_end": {"neighbours": {"N": {"count": 1, "shortest_Å": 1.71, "mean_Å": 1.71}, "O": {"count": 1, "shortest_Å": 1.69, "mean_Å": 1.69}, "Ti": {"count": 3, "shortest_Å": 2.44, "mean_Å": 2.72}}, "charge_e": 1.22, "volume_Å³": 14.7, "moment_μB": 0.0, "cell's_moment_μB": 0.4}, "jump_Å": 3.07, "neighbours_left_behind": 5, "other_atoms_that_moved_over_1_Å": [], "band": [[0.0, 0.0], [0.5, 0.38], [0.8, 1.17], [1.1, 1.24], [1.7, 1.43], [2.2, 1.62], [2.6, 0.91], [3.1, 0.53]], "moved_with_spin": false, "rise_in_the_cell's_pressure_from_start_to_top_GPa": 0.34, "estimated_change_at_a_relaxed_volume_eV": {"barrier": -0.02}}}, {"hop": 2, "cell": 1, "between_sites_of": "Ti", "no_binding": "The guest's places with and without the vacancy are 1.3 Å apart, so the difference between two sites might count as binding.", "barrier_eV": {"r²SCAN": 0.64, "PBEsol": 0.61, "RPBE": 0.67}, "end_over_start_eV": {"r²SCAN": -1.06, "PBEsol": -1.16, "RPBE": -0.88}, "substitution_energy_eV": {"r²SCAN": 3.81, "PBEsol": 3.81, "RPBE": 3.59}, "barrier_of_the_host's_own_atom_eV": {"r²SCAN": 0.71, "PBEsol": 0.8, "RPBE": 0.75}, "vacancy's_formation_energy_with_no_guest_eV": {"r²SCAN": 2.74, "PBEsol": 3.13, "RPBE": 2.19}, "log10_of_the_hop's_rate_per_s": {"100 °C": {"r²SCAN": 4.3, "PBEsol": 4.6, "RPBE": 3.8, "spread": 0.8}, "400 °C": {"r²SCAN": 8.4, "PBEsol": 8.6, "RPBE": 8.1, "spread": 0.5}}, "in_r²SCAN": {"with_no_vacancy": {"distance_from_the_site_Å": 0.9, "neighbours": {"N": {"count": 2, "shortest_Å": 1.67, "mean_Å": 1.71}, "Ti": {"count": 6, "shortest_Å": 2.43, "mean_Å": 2.68}}, "charge_e": 1.11, "volume_Å³": 11.5, "moment_μB": 0.0, "cell's_moment_μB": 0.4}, "at_the_start": {"neighbours": {"N": {"count": 3, "shortest_Å": 1.71, "mean_Å": 1.71}, "Ti": {"count": 4, "shortest_Å": 2.65, "mean_Å": 2.81}}, "charge_e": 2.13, "volume_Å³": 9.2, "moment_μB": 0.0, "cell's_moment_μB": 0.5, "atoms_near": "N 1.57 0.32 -0.60; N -1.44 0.43 -0.84; N -0.08 -1.67 -0.41; Ti -2.22 -1.39 -0.42; N -0.19 2.61 0.71; Ti 2.01 -1.77 -0.57; Ti -1.44 2.38 -0.80; Ti 0.10 0.29 2.94; N 1.93 0.53 2.19; N -1.82 0.36 2.45; N 0.18 -1.78 2.59; Ti 3.10 0.47 0.59; Ti -0.13 -3.16 1.00; Ti 1.35 3.05 -0.67; Ti -0.21 -2.79 -2.17; Ti 2.11 -1.76 2.24; O -0.20 2.86 -2.13"}, "at_the_top": {"neighbours": {"N": {"count": 3, "shortest_Å": 1.58, "mean_Å": 1.6}, "Ti": {"count": 3, "shortest_Å": 2.65, "mean_Å": 2.75}}, "charge_e": 3.03, "volume_Å³": 6.9, "moment_μB": 0.1, "cell's_moment_μB": 1.6, "atoms_near": "N -1.43 0.50 -0.45; N 1.52 0.46 -0.10; N -0.11 -1.61 0.16; Ti -2.28 -1.34 0.18; Ti 2.02 -1.76 0.01; Ti -1.49 2.51 -0.21; N -0.22 2.65 1.29; N 0.22 -1.32 -2.70; Ti -0.28 -2.87 -1.63; O -0.24 2.92 -1.57; Ti 1.30 3.09 -0.09; Ti 3.10 0.49 1.21; N 1.83 0.57 2.77; N -1.76 0.38 2.94; Ti -0.14 -3.08 1.60"}, "moving_most_across_the_top": "the guest", "at_the_end": {"neighbours": {"N": {"count": 4, "shortest_Å": 1.62, "mean_Å": 1.65}, "Ti": {"count": 4, "shortest_Å": 2.65, "mean_Å": 2.75}}, "charge_e": 3.53, "volume_Å³": 3.9, "moment_μB": 0.0, "cell's_moment_μB": 0.5}, "jump_Å": 1.58, "neighbours_left_behind": 2, "other_atoms_that_moved_over_1_Å": [], "band": [[0.0, 0.0], [0.2, 0.15], [0.6, 0.67], [0.9, 0.52], [1.1, 0.3], [1.3, -0.31], [1.4, -0.86], [1.5, -1.03], [1.6, -1.07]], "moved_with_spin": false, "rise_in_the_cell's_pressure_from_start_to_top_GPa": -0.11, "estimated_change_at_a_relaxed_volume_eV": {"barrier": 0.0}}}, {"hop": 3, "cell": 2, "between_sites_of": "Ti", "left_the_site": "With no vacancy beside it, the guest slid 1.3 Å off the site.", "no_binding": "The guest's places with and without the vacancy are 1.4 Å apart, so the difference between two sites might count as binding.", "barrier_eV": {"r²SCAN": 0.4, "PBEsol": 0.37, "RPBE": 0.39}, "end_over_start_eV": {"r²SCAN": 0.12, "PBEsol": 0.11, "RPBE": 0.11}, "substitution_energy_eV": {"r²SCAN": 3.79, "PBEsol": 3.71, "RPBE": 3.36}, "barrier_of_the_host's_own_atom_eV": {"r²SCAN": 0.88, "PBEsol": 0.92, "RPBE": 0.84}, "vacancy's_formation_energy_with_no_guest_eV": {"r²SCAN": 2.26, "PBEsol": 2.71, "RPBE": 1.71}, "log10_of_the_hop's_rate_per_s": {"100 °C": {"r²SCAN": 7.4, "PBEsol": 7.9, "RPBE": 7.7, "spread": 0.5}, "400 °C": {"r²SCAN": 10.1, "PBEsol": 10.4, "RPBE": 10.2, "spread": 0.3}}, "in_r²SCAN": {"with_no_vacancy": {"distance_from_the_site_Å": 1.3, "neighbours": {"N": {"count": 2, "shortest_Å": 1.67, "mean_Å": 1.69}, "Ti": {"count": 5, "shortest_Å": 2.28, "mean_Å": 2.7}}, "charge_e": 0.99, "volume_Å³": 12.4, "moment_μB": 0.0}, "at_the_start": {"neighbours": {"N": {"count": 2, "shortest_Å": 1.67, "mean_Å": 1.69}, "Ti": {"count": 5, "shortest_Å": 2.54, "mean_Å": 2.85}}, "charge_e": 1.27, "volume_Å³": 14.6, "moment_μB": 0.0, "atoms_near": "N 1.34 -0.95 0.33; N 0.66 0.90 -1.30; N -0.89 -1.26 1.94; Ti 1.38 -0.93 -1.91; Ti -0.28 2.70 -0.55; Ti -0.91 0.84 -2.63; Ti 0.75 -2.29 1.68; O -1.66 -2.52 -0.60; Ti -2.32 0.01 2.08; N -3.20 0.11 0.40; N 1.14 1.34 2.73; N -2.40 -0.46 -2.28; O 1.62 2.99 -0.18; N -1.89 2.30 -1.75; O 0.65 -2.86 -1.95; Ti -0.61 2.43 2.50; O 0.12 -0.80 -3.45; Ti -1.21 -2.07 -2.62; Ti 0.29 -0.27 3.53; Ti 2.48 1.90 -1.70"}, "at_the_top": {"neighbours": {"N": {"count": 3, "shortest_Å": 1.69, "mean_Å": 1.86}, "Ti": {"count": 6, "shortest_Å": 2.46, "mean_Å": 2.75}}, "charge_e": 1.33, "volume_Å³": 11.9, "moment_μB": 0.0, "atoms_near": "N 0.91 -1.27 -0.64; N 0.63 0.64 1.49; N -1.28 -1.55 0.81; Ti -0.74 1.84 -1.44; N -0.01 0.29 -2.47; Ti -1.14 2.06 1.36; Ti -0.17 -0.85 2.63; Ti 1.51 2.27 0.54; Ti 0.26 -2.74 0.57; Ti -2.79 -0.39 0.97; O 1.06 2.53 -1.38; Ti 0.86 -1.35 -2.95; Ti 2.93 -1.63 -0.47; N 3.08 0.06 -1.59; O -2.24 2.72 -0.11"}, "moving_most_across_the_top": "N, 2.2 Å from the guest", "at_the_end": {"neighbours": {"N": {"count": 3, "shortest_Å": 1.71, "mean_Å": 1.73}, "Ti": {"count": 6, "shortest_Å": 2.52, "mean_Å": 2.78}}, "charge_e": 1.91, "volume_Å³": 9.7, "moment_μB": 0.0}, "jump_Å": 1.25, "neighbours_left_behind": 3, "other_atoms_that_moved_over_1_Å": [], "band": [[0.0, 0.0], [0.5, 0.08], [0.8, 0.08], [1.2, 0.07], [1.5, 0.06], [1.3], [1.2, 0.01]], "band's_warnings": ["neb_end_point"], "moved_with_spin": false, "rise_in_the_cell's_pressure_from_start_to_top_GPa": -0.31, "estimated_change_at_a_relaxed_volume_eV": {"barrier": 0.0}}}, {"hop": 4, "cell": 3, "between_sites_of": "Ti", "left_the_site": "With no vacancy beside it, the guest slid 1.5 Å off the site.", "no_binding": "The guest's places with and without the vacancy are 1.8 Å apart, so the difference between two sites would count as binding.", "barrier_eV": {"r²SCAN": 1.22, "PBEsol": 1.51, "RPBE": 0.84}, "end_over_start_eV": {"r²SCAN": 0.46, "PBEsol": 0.61, "RPBE": 0.63}, "substitution_energy_eV": {"r²SCAN": 2.92, "PBEsol": 3.41, "RPBE": 2.72}, "barrier_of_the_host's_own_atom_eV": {"r²SCAN": 0.94, "PBEsol": 1.1, "RPBE": 1.04}, "vacancy's_formation_energy_with_no_guest_eV": {"r²SCAN": 1.98, "PBEsol": 2.32, "RPBE": 1.37}, "log10_of_the_hop's_rate_per_s": {"100 °C": {"r²SCAN": -3.6, "PBEsol": -7.5, "RPBE": 1.6, "spread": 9.1}, "400 °C": {"r²SCAN": 4.0, "PBEsol": 1.9, "RPBE": 6.9, "spread": 5.0}}, "in_r²SCAN": {"with_no_vacancy": {"distance_from_the_site_Å": 1.5, "neighbours": {"N": {"count": 1, "shortest_Å": 1.82, "mean_Å": 1.82}, "Ti": {"count": 7, "shortest_Å": 2.28, "mean_Å": 2.6}}, "charge_e": -0.78, "volume_Å³": 18.3, "moment_μB": 0.0, "cell's_moment_μB": 2.3}, "at_the_start": {"neighbours": {"N": {"count": 3, "shortest_Å": 1.67, "mean_Å": 1.7}, "Ti": {"count": 6, "shortest_Å": 2.55, "mean_Å": 2.85}}, "charge_e": 2.23, "volume_Å³": 7.8, "moment_μB": 0.0, "cell's_moment_μB": 0.5, "atoms_near": "N 1.50 0.01 -0.74; N -1.49 -0.03 -0.81; N 0.13 -1.50 0.88; Ti -0.34 2.19 1.27; N 0.43 2.58 -0.65; Ti 2.20 -1.66 0.21; Ti -1.95 -1.95 -0.31; N 1.53 1.55 1.83; Ti -1.34 2.14 -1.54; Ti 2.20 2.02 -0.03; N -1.16 0.89 2.62; Ti -2.73 0.61 1.18; O -2.13 2.24 0.30; Ti -1.12 -1.24 2.64; O -0.90 -2.56 -1.94; O -0.62 1.14 -3.11; N -2.69 -1.44 1.51"}, "at_the_top": {"neighbours": {"N": {"count": 2, "shortest_Å": 1.67, "mean_Å": 1.7}, "Ti": {"count": 4, "shortest_Å": 2.42, "mean_Å": 2.74}}, "charge_e": 1.36, "volume_Å³": 13.1, "moment_μB": 0.0, "cell's_moment_μB": 1.4, "atoms_near": "N 1.56 0.48 0.32; N -0.33 -1.16 1.25; N -2.34 0.39 0.07; Ti -1.37 1.95 -0.46; Ti 1.82 -1.27 1.29; O -1.41 -2.08 -1.13; O 1.54 -1.07 -2.19; Ti -2.39 -1.54 0.53; O -0.99 1.61 -2.29; N 0.16 3.03 0.33; Ti 2.72 0.47 -1.39; Ti 0.05 -2.21 -2.35; Ti 1.93 2.47 0.93; Ti -1.16 -0.81 3.14"}, "moving_most_across_the_top": "the guest", "at_the_end": {"neighbours": {"N": {"count": 2, "shortest_Å": 1.67, "mean_Å": 1.68}, "O": {"count": 1, "shortest_Å": 1.7, "mean_Å": 1.7}, "Ti": {"count": 5, "shortest_Å": 2.66, "mean_Å": 2.91}}, "charge_e": 2.21, "volume_Å³": 8.7, "moment_μB": 0.0, "cell's_moment_μB": 0.0}, "jump_Å": 1.81, "neighbours_left_behind": 4, "other_atoms_that_moved_over_1_Å": [], "band": [[0.0, 0.0], [0.1, 0.62], [0.3, 0.48], [1.1, 1.16], [1.4, 0.91], [1.3, 0.79], [1.3, 0.85], [1.6, 0.95], [1.8, 0.44]], "band's_warnings": ["neb_electronic_states"], "other_bands'_tops_eV": ["1.16"], "moved_with_spin": false, "rise_in_the_cell's_pressure_from_start_to_top_GPa": 2.69, "estimated_change_at_a_relaxed_volume_eV": {"barrier": -0.1}}}], "run_times": ["r²SCAN relaxations and elastic bands in our DFT code, for a hop into a vacancy, 4 runs (119 atoms): 23 to 35 s each on one H200.", "searches for lower electronic states, and single points in r²SCAN, PBEsol and RPBE, in our DFT code, 7 runs (119 to 120 atoms): 40 to 218 s each on one H200.", "a search for paths on the learned potential PET-MAD-S 1.6, 4 runs (119 atoms): 142 to 893 s each on 4 vCPUs (AMD EPYC).", "r²SCAN relaxations and elastic bands in our DFT code, for a hop into a vacancy, 4 runs (119 atoms): 31 to 128 s each on one H100.", "searches for lower electronic states, and single points in r²SCAN, PBEsol and RPBE, in our DFT code, 8 runs (119 to 120 atoms): 37 to 290 s each on one H100.", "r²SCAN relaxations in our DFT code, of a guest on the host's site, 4 runs (120 atoms): 242 to 668 s each on 8 vCPUs (AMD EPYC, AMD EPYC 9755, Intel Xeon).", "r²SCAN relaxation of an element's crystal in our DFT code, 2 runs (2 to 4 atoms): 15 to 80 s each on 8 vCPUs (AMD EPYC).", "PBEsol relaxation of an element's crystal in our DFT code, 2 runs (2 to 4 atoms): 12 to 64 s each on 8 vCPUs (AMD EPYC, Intel Xeon).", "RPBE relaxation of an element's crystal in our DFT code, 2 runs (2 to 4 atoms): 12 to 80 s each on 8 vCPUs (AMD EPYC, AMD EPYC 9755)."]}